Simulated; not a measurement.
{"formula": "MnFeIrGa", "space_group": "F-43m", "property": "optical response and colour of a metal", "method": {"name": "r²SCAN", "program": "dft", "known_error": "In our tests on 21 metals, its reflectance near 633 nm missed the measured one by 4 percentage points in the median, but by 19 to 28 in copper, TiN and AuAl₂, and in an earlier test by 38 in VN."}, "notes": ["The spectrum is that of independent particles, without local fields or spin–orbit coupling. The free electrons' damping isn't calculated, but taken as 0.1 eV. The transitions between bands are smeared by 0.1 eV, and their lifetimes, which would smooth peaks and dips, are left out.", "A reflectance is a flat surface's at normal incidence, and the colour is that of its mirror reflection in daylight. They and ε are means over polarisations. The film is free-standing and has that mean ε, and the sunlight is AM1.5G. The sphere is far smaller than the wavelength, and a value for a range is a mean over photon energy. The dip is the lowest clear local minimum from 390 to 750 nm, and its place is only rough.", "These are the figures of the magnetic order that is given, and can change much with that order. The plasma energy and colour can be far off if the moments are false. Its magnetic order, with its orbitals, has less symmetry than the structure, and so adds to any difference between polarisations. Domains, or warmth, would average that part out.", "The lowest plasmon is taken as the first energy at which ε₁ rises through zero with an ε₂ under 2, or under 5 if that zero is sharp. The strongest peak of energy loss can lie far higher. Over 8 eV ε₁ often grazes zero, so the plasmon can be many eV wide, and another zero could have counted. Its energy hasn't been tested against measurement.", "The remaining notes are on the crystal's structure and ground state.", "r²SCAN puts the magnetic metals Cr, Fe and Co too low in energy beside many of their compounds, so one that has been made can seem unstable, most of all where that element is among its competing phases.", "r²SCAN can give a metal moments that are too large, or that the real one lacks, and can choose the wrong order."], "caution": "The crystal's structure or ground state is in some doubt; see the notes after the results.", "structure": {"cell": {"a": 5.966}, "sites": [["Mn", "4a", 0, 0, 0], ["Fe", "4c", 0.25, 0.25, 0.25], ["Ir", "4d", 0.75, 0.75, 0.75], ["Ga", "4b", 0.5, 0.5, 0.5]], "relaxed_in": "r²SCAN", "starting_structure": "a calculated one from the Open Quantum Materials Database"}, "values": {"unscreened_plasma_energy_of_free_electrons_eV": 3.61, "polarisation_of_plasmon_and_onset": "in the direction in which the crystal conducts best", "lowest_plasmon_eV": 17.14, "interband_onset_eV": null, "reflectance_percent": {"450 nm": 54, "550 nm": 50, "633 nm": 51, "650 nm": 51}, "permittivity_at_633_nm": {"ε1": 6.3, "ε2": 22}, "dip_in_reflectance": {"wavelength_nm": 510, "reflectance_percent": 48}, "interband_ε2": {"0.5 eV": 59, "0.75 eV": 49, "1 eV": 28, "1.25 eV": 23, "1.5 eV": 21, "2 eV": 22, "3 eV": 20, "5 eV": 8.6}, "colour_CIELAB": {"L*": 76, "a*": 3, "b*": -3, "C*": 4}, "sunlight_absorbed_by_an_opaque_piece_percent": 44, "daylight_through_a_10_nm_film_percent": 22, "width_of_hyperbolic_range_eV": null, "absorption_of_a_small_sphere_in_water_um2_per_um3": {"400 to 700 nm": 11, "700 to 1350 nm": 5.3}, "mean_interband_ε2_from_800_to_2500_nm": 34}, "ground_state": {"method": "r²SCAN", "program": "dft", "energy_above_hull_meV_per_atom": 69, "magnetic_order": "antiferromagnetic"}, "notes_on_the_results": {"notes": ["The free electrons' plasma energy is 3.61 eV (4.3 at 36° from a, 4.3 at 42° from b and 1.6 at 55° from c). The plasmon is given for light polarised in the direction in which the crystal conducts best. That polarisation's ε₁ first rises through zero at 1.57 eV, but with an ε₂ of 18 that is too damped to count as a plasmon. The lowest zero that is sharp, or has little loss, is the plasmon at 17.14 eV.", "For light polarised in the direction in which the crystal conducts best, the ε₂ of the transitions between bands is already over 1 at 0.3 eV, the lowest energy that is looked at, so no onset is given. A clear window, in which it stays under 1 just above the plasmon, is looked for only where the plasmon lies under 5 eV.", "At 633 nm, depending on the polarisation, the reflectance runs from 48 to 57%, a contrast of 9 points.", "The absorption of a small sphere of it in water has no strong, clear peak between 0.5 and 5 eV, but rises to 59 μm² per μm³ by 5 eV. The sphere's plasmon needs ε₁ near −3.5 and a small ε₂.", "From 0.3 eV, the lowest energy that is looked at, to 1.56 eV, ε₁ is negative for one polarisation and positive for another, and that is the widest of several such stretches. But to count as hyperbolic it has to be larger in size than ε₂ in both, and no such range is 0.05 eV wide. Within that stretch it comes nearest at 0.30 eV, where ε is −107 + 130i at 35° from a and 41 + 51i at 55° from c.", "The order of its spins splits polarisations that the structure makes alike, so its contrast between polarisations and any hyperbolic range may owe something to that order, and aren't given as values.", "The remaining notes are on the crystal's structure and ground state.", "In its magnetic order, a distortion strains the crystal by up to 1.3% and shifts atoms by up to 0.04 Å, which is averaged out in the structure that is given."]}, "run_times": {"this_property": ["r²SCAN single point with independent-particle optics (8 atoms, 864 k-points, 126 bands, k·p interpolation between the k-points, spin-polarised): 3.2 min on 4 vCPUs (Intel Xeon)."]}}